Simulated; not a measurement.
{"formula": "MgS", "space_group": "R3m", "property": "lattice thermal conductivity", "of": {"temperature_K": 300}, "method": {"name": "the phonons' Boltzmann equation with three-phonon, four-phonon and isotope scattering, and wave-like tunnelling between branches, on forces from r²SCAN", "program": "The DFT code, phono3py 4.13 and FourPhonon 1.3, with our own scripts for the force constants", "known_error": "In our test of r²SCAN near 300 K on 44 crystals that are bonded in three dimensions, it lay typically 13% above single crystals' measured values and 50% above polycrystals', and one in ten was off by a factor of 2."}, "notes": ["The conductivity is a mean over directions, for the perfect lattice as it is at 0 K, whether or not that survives to this temperature.", "The force constants were fitted to the forces in 118 randomly displaced supercells, with Born charges found by perturbation theory with r²SCAN.", "The strongest bonds set the cubic forces' share, which says little of a loosely held atom.", "The carriers' medians are weighted by the heat that each mode carries, and that of the free path needn't be the product of the other two. These medians follow whichever modes still carry the heat, so more scattering can raise them.", "Branches are counted from the lowest at each wavevector.", "The phonons' mesh has 675 wavevectors, and a listed mode's share of the heat is that of all its equivalent wavevectors together. The modes nearest Γ also stand for the longer waves that the mesh misses, so their shares, and those of the lowest frequencies, depend on the mesh.", "Tunnelling between branches is in the conductivity, and is left out of the shares of the heat and of the medians.", "The grains' walls are taken to scatter every phonon. The values by axis within one grain include tunnelling.", "An element's sites are numbered in the order in which the structure lists them.", "Wavevectors q are in the reciprocal axes of the conventional cell.", "The remaining notes are on the crystal's structure and ground state.", "The gap in r²SCAN is typically 20 to 30% too narrow, by our tests."], "values": {"conductivity_W_per_m_K": 30, "conductivity_by_axis_W_per_m_K": {"a": 32, "b": 32, "c": 25}, "isotopically_pure_conductivity_W_per_m_K": 31, "conductivity_in_100_nm_grains_W_per_m_K": 16, "conductivity_by_axis_within_one_100_nm_grain_W_per_m_K": {"a": 18, "b": 18, "c": 13}, "frequency_below_which_heat_is_carried_in_100_nm_grains_cm-1": {"50%": 119, "90%": 221}, "percent_of_heat_by_the_lowest_three_branches_in_100_nm_grains": 20, "lattice_thermal_diffusivity_mm2_per_s": 19, "isochoric_heat_capacity_MJ_per_m3_K": 1.6, "heat_carriers": {"median_free_path_nm": 61, "median_speed_km_per_s": 3.3, "median_lifetime_ps": 16, "percent_of_heat_capacity_that_carries_half_the_heat": 4.5}, "frequency_below_which_heat_is_carried_cm-1": {"50%": 96, "90%": 180}, "percent_of_heat_by_frequency_cm-1": {"0 to 25": 4, "25 to 50": 20, "50 to 75": 15, "75 to 100": 14, "100 to 125": 15, "125 to 150": 14, "150 to 175": 8, "175 to 200": 3, "200 to 225": 2, "225 to 250": 2, "over 250": 4}, "percent_of_heat_by_branch": {"1": 9, "2": 12, "3": 12, "4": 7, "5": 11, "6": 4, "7 to 36": 45}, "modes_that_carry_the_most_heat": [{"branch": 3, "at": "q = (1/15, 0, 0)", "equivalent_wavevectors": 6, "frequency_cm-1": 43, "speed_km_per_s": 6.5, "lifetime_ps": 180, "percent_of_heat": 6.5}, {"branch": 5, "at": "q = (0, 1/15, 1)", "equivalent_wavevectors": 6, "frequency_cm-1": 55, "speed_km_per_s": 6.4, "lifetime_ps": 77, "percent_of_heat": 2.3}, {"branch": 5, "at": "q = (1/15, 0, 1)", "equivalent_wavevectors": 6, "frequency_cm-1": 53, "speed_km_per_s": 5.9, "lifetime_ps": 85, "percent_of_heat": 2.2}, {"branch": 5, "at": "q = (0, 0, 1)", "equivalent_wavevectors": 2, "frequency_cm-1": 41, "speed_km_per_s": 7.0, "lifetime_ps": 140, "percent_of_heat": 2.0}, {"branch": 2, "at": "q = (0, 1/15, 1)", "equivalent_wavevectors": 6, "frequency_cm-1": 31, "speed_km_per_s": 4.4, "lifetime_ps": 120, "percent_of_heat": 1.7}, {"branch": 2, "at": "q = (1/15, 0, 1)", "equivalent_wavevectors": 6, "frequency_cm-1": 30, "speed_km_per_s": 3.8, "lifetime_ps": 130, "percent_of_heat": 1.4}, {"branch": 2, "at": "q = (1/15, 0, 0)", "equivalent_wavevectors": 6, "frequency_cm-1": 20, "speed_km_per_s": 3.1, "lifetime_ps": 160, "percent_of_heat": 1.3}, {"branch": 2, "at": "q = (1/15, 1/15, 1)", "equivalent_wavevectors": 12, "frequency_cm-1": 41, "speed_km_per_s": 3.4, "lifetime_ps": 83, "percent_of_heat": 1.2}], "heat_capacity_weighted_anharmonic_linewidth_percent_of_frequency": 0.63, "cubic_forces_at_classical_thermal_displacements_percent_of_harmonic": 21, "four_phonon_percent_of_heat_carrying_phonons_scattering": 12, "tunnelling_percent_of_conductivity": 1}, "structure": {"cell": {"a": 4.011, "c": 58.633}, "sites": [["Mg", "3a", 0, 0, 0], ["Mg", "3a", 0, 0, 0.111], ["Mg", "3a", 0, 0, 0.222], ["Mg", "3a", 0, 0, 0.389], ["Mg", "3a", 0, 0, 0.611], ["Mg", "3a", 0, 0, 0.8334], ["S", "3a", 0, 0, 0.0419], ["S", "3a", 0, 0, 0.1529], ["S", "3a", 0, 0, 0.2639], ["S", "3a", 0, 0, 0.4308], ["S", "3a", 0, 0, 0.6529], ["S", "3a", 0, 0, 0.8751]], "relaxed_in": "r²SCAN", "starting_structure": "a calculated one from the Alexandria database"}, "ground_state": {"method": "r²SCAN", "program": "dft", "energy_above_hull_meV_per_atom": 29, "magnetic_order": "none"}, "notes_on_the_results": {"notes": ["The conductivity would be 15% higher without four-phonon scattering, and 7% lower in the relaxation-time approximation.", "Our own correction for the longest sound waves, which phono3py's mesh samples poorly, gives 8% of the conductivity.", "By the fitted force constants, the lowest optical mode at Γ is 48 cm⁻¹, moving the atoms mostly perpendicular to c, with 56% of its kinetic energy on S (18% on S1 and 17% on S6) and 44% on Mg (14% on Mg4 and 13% on Mg3); and the lowest mode of the waves that double the cell, at q = (0, 0, 3/2), is 25 cm⁻¹, moving the atoms mostly perpendicular to c, with 57% of its kinetic energy on S (18% on S4 and 15% on S2) and 43% on Mg (14% on Mg2 and 11% on Mg6). Under 40 cm⁻¹ the fit can be off by tens of cm⁻¹, and can hide a weak instability. A mode can be low because its atoms are heavy, so these shares needn't show which atom is held most loosely.", "A separate calculation of its harmonic spectrum, by frozen waves, found no imaginary mode at its own wavevectors.", "The remaining notes are on the crystal's structure and ground state.", "The crystal lies 29 meV per atom above another structure of this formula, a measured one (COD 9008672) in space group Fm-3m."]}, "run_times": {"this_property": ["Drawing of randomly displaced supercells: 2 s on 4 vCPUs (AMD EPYC).", "r²SCAN single point, 92 runs: from 5 s (60 atoms, 4 k-points) to 28 s (60 atoms, 24 k-points) on 16 vCPUs (AMD EPYC), summing to 14 min.", "r²SCAN single point, 30 runs: from 16 s (36 atoms, 8 k-points) to 21 s (36 atoms, 9 k-points) on 4 vCPUs (AMD EPYC), summing to 9.3 min.", "r²SCAN DFPT permittivity and Born charges with their ground state (12 atoms, 49 k-points, further k-points of its own for the field's response): 20 s on 16 vCPUs (AMD EPYC).", "phono3py and FourPhonon, phonon Boltzmann transport with three-phonon scattering and randomly sampled four-phonon processes, after a fit of force constants to given forces (12 atoms, 675 three-phonon q-points): 3.6 min on 16 vCPUs (AMD EPYC).", "Together these used 5.4 vCPU-hours."]}}